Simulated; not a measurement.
{"formula": "Ag3PdBr7", "space_group": "Cm", "property": "electric field gradients and quadrupole couplings", "method": {"name": "r²SCAN+rVV10", "program": "dft", "known_error": "In our tests on 74 crystals, 83 quadrupole couplings of various elements lay typically 10% from the measured ones, and within 25% four times in five, though small ones can be far off."}, "notes": ["The gradients are for atoms at rest. Vzz is the tensor's principal value of largest size. A coupling is the size of eQVzz/h, for the isotope's tabulated quadrupole moment Q (Stone, IAEA, INDC(NDS)-0833, 2021). A site's number counts its element's sites in the structure's order.", "The remaining notes are on the crystal's structure and ground state.", "r²SCAN+rVV10 puts Cu's and Ag's filled d levels too high, so such a compound's gap is typically 1 to 2 eV too narrow, and can close."], "caution": "The crystal's structure or ground state is in some doubt; see the notes after the results.", "values": {"sites": {"Ag1": {"Vzz_1e21_V_per_m2": -6.14, "asymmetry": 0.71}, "Ag2": {"Vzz_1e21_V_per_m2": 5.04, "asymmetry": 0.74}, "Pd": {"Vzz_1e21_V_per_m2": null}, "Br1": {"Vzz_1e21_V_per_m2": 59.6, "asymmetry": 0.15, "Vzz_axis": "towards a neighbouring Pd", "isotope": "79Br", "quadrupole_coupling_size_MHz": 445, "highest_NQR_line_MHz": 223}, "Br2": {"Vzz_1e21_V_per_m2": 38.9, "asymmetry": 0.04, "Vzz_axis": "towards a neighbouring Pd", "isotope": "79Br", "quadrupole_coupling_size_MHz": 290, "highest_NQR_line_MHz": 145}, "Br3": {"Vzz_1e21_V_per_m2": -6.0, "asymmetry": 0.02, "Vzz_axis": "at 63° to its shortest bond (to Ag)", "isotope": "79Br", "quadrupole_coupling_size_MHz": 44.8, "highest_NQR_line_MHz": 22.4}, "Br4": {"Vzz_1e21_V_per_m2": 46.6, "asymmetry": 0.35, "Vzz_axis": "towards a neighbouring Pd", "isotope": "79Br", "quadrupole_coupling_size_MHz": 348, "highest_NQR_line_MHz": 178}, "Br5": {"Vzz_1e21_V_per_m2": 47.1, "asymmetry": 0.27, "Vzz_axis": "towards a neighbouring Pd", "isotope": "79Br", "quadrupole_coupling_size_MHz": 352, "highest_NQR_line_MHz": 178}}}, "structure": {"cell": {"a": 12.425, "b": 7.572, "c": 7.539, "beta": 120.8}, "sites": [["Ag", "2a", 0, 0, 0], ["Ag", "4b", 0.1787, 0.2634, 0.5037], ["Pd", "2a", 0.5817, 0, -0.0452], ["Br", "2a", 0.468, 0, 0.1442], ["Br", "2a", 0.7148, 0, 0.7873], ["Br", "2a", 1.0202, 0, 0.3706], ["Br", "4b", 0.2219, 0.2604, 0.1825], ["Br", "4b", 0.4407, 0.2324, 0.7122]], "relaxed_in": "r²SCAN+rVV10", "starting_structure": "a calculated one from the Alexandria database"}, "ground_state": {"method": "r²SCAN+rVV10", "program": "dft", "energy_above_hull_meV_per_atom": 56, "magnetic_order": "none"}, "notes_on_the_results": {"notes": ["In 10²¹ V/m², Vzz comes out as +1.76 (asymmetry 0.40) at Pd. That isn't given as a value, since it's what is left of large parts that cancel, on which our codes have disagreed.", "By Löwdin's projections, Br1's p orbital along the axis of Vzz holds 1.44 electrons, and the two across it 1.94 each on average; Br4's p orbital along the axis of Vzz holds 1.51 electrons, and the two across it 1.90 each on average; Br5's p orbital along the axis of Vzz holds 1.52 electrons, and the two across it 1.91 each on average. These counts move charge from anions to cations, so they compare only between sites with like neighbours, and to about 0.03 electron. In our tests such counts followed large changes of a gradient, but not always those of about 10%.", "The remaining notes are on the crystal's structure and ground state.", "The crystal's relaxation moved far from the starting structure.", "The crystal's strongest bonds, judged by their lengths, formed layers before its relaxation, and now form a three-dimensional network."]}, "run_times": {"this_property": ["r²SCAN+rVV10 single point with electric field gradients (11 atoms, 5×5×5 k-mesh): 13 s on 16 vCPUs (Intel Xeon).", "r²SCAN+rVV10 single point (11 atoms, 5×5×5 k-mesh): 23 s on 16 vCPUs (Intel Xeon).", "Together these used 9.6 vCPU-minutes."]}}